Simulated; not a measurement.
{"property": "how strain changes a point defect's energies", "host": "rock-salt TaC", "formula": "TaC", "defect": "Ru on a site of Ta", "symbol": "Ru_Ta", "method": "Plane-wave PAW DFT, in a supercell of 128 sites with 6×6×6 k-points, Methfessel–Paxton smearing of 0.2 eV and the defect's own symmetry, at 0 K and without vibrations, dispersion or spin–orbit coupling. It started on that site and was rattled and relaxed, and no other site was searched. PBEsol relaxed the atoms to 0.005 eV/Å without strain, and to 0.01 at each strain of the series. r²SCAN and RPBE each moved the atoms again, without strain. Each method has its own lattice and elastic constants, and its cutoff's middle is 390 eV in PBEsol, 450 eV in r²SCAN and 390 eV in RPBE. Each relaxed cell was searched for lower electronic states of that symmetry. A strained one starts from the unstrained structure and magnetic order, so another form may come lower under strain. Dipoles come from the stress less the perfect supercell's, averaged over the defect's own symmetry.", "known_error": "On about 4×4×4 k-points the main method (PBEsol, or RPBE in Fe, Co and Ni) missed 63 measured volumes of solutes and vacancies in elemental metals by just over 25% of their mean size on average, with every clear sign right, which narrowly fails a mark that was set beforehand. It was worst in iron and for both vacancies that were checked, whose contractions came out about twice the measured ones. No compound was checked. The series' departures from straight lines depend on the k-mesh, and are unsure.", "definitions": "Strain and stress are positive in tension. The conventional cell's a lies along x and its b in the plane of x and y, and tensors are listed as xx, yy, zz, yz, xz and xy. The elastic dipole is minus the formation energy's slope in the strain, with the atoms' chemical potentials fixed. The relaxation volume is that energy's slope in the pressure, where 1 Å³ is 6.24 meV/GPa. It's the crystal's change of volume at a fixed number of sites. An atom's listed neighbours are only its nearest, and may leave out bonds that are over about a tenth longer. Under biaxial strain the crystal is a film on the named plane with a free face, and under uniaxial stress a bar along the named direction with free sides, both by linear elasticity.", "notes": [], "host_crystal": {"space_group": "Fm-3m", "a_b_c_Å": {"PBEsol": [4.439, 4.439, 4.439], "r²SCAN": [4.462, 4.462, 4.462], "RPBE": [4.495, 4.495, 4.495]}, "volume_per_atom_Å3": {"PBEsol": 10.93, "r²SCAN": 11.1, "RPBE": 11.36}, "bulk_modulus_GPa": {"PBEsol": 341, "r²SCAN": 336, "RPBE": 310}, "elastic_constants_in_PBEsol_GPa": {"C11": 774, "C12": 125, "C44": 185}}, "structure_in_PBEsol": {"point_group_within_0.04_Å": "m-3m", "in_words": "One Ru has 6 C at 2.22 Å, and lies on a site of Ta, which in the perfect crystal has 6 neighbours at a mean 2.22 Å.", "nearest_atoms_Å": ["Ru 0.00 0.00 0.00", "C 2.22 0.00 0.00", "C 0.00 0.00 -2.22", "C 0.00 0.00 2.22", "C 0.00 -2.22 0.00", "C 0.00 2.22 0.00", "C -2.22 0.00 0.00"]}, "Bader_charges_and_volumes_in_PBEsol": "Ru +0.65 e and 12.5 Å³; the perfect host's C -1.86 e and 10.9 Å³; the perfect host's Ta +1.86 e and 10.9 Å³", "elastic_dipole_eV": {"PBEsol": [-3.8, -3.8, -3.8, 0.0, 0.0, 0.0], "r²SCAN": [-3.1, -3.1, -3.1, 0.0, 0.0, 0.0], "RPBE": [-3.0, -3.0, -3.0, 0.0, 0.0, 0.0]}, "relaxation_volume_Å3": {"PBEsol": -1.8, "r²SCAN": -1.5, "RPBE": -1.6}, "slopes_of_the_formation_energy": {"meV_per_%_of_biaxial_strain": {"(0 0 1)": {"PBEsol": 63, "r²SCAN": 51, "RPBE": 50}}, "meV_per_%_of_strain_under_uniaxial_stress": {"[1 0 0]": {"PBEsol": 27, "r²SCAN": 22, "RPBE": 21}}}, "agreement_of_the_methods": "Each of the defect's volumes and slopes has 3 methods. Of the 3 that aren't close to zero, they agree on every sign, and their range is a median 21% of the largest size.", "series_in_PBEsol": {"hydrostatic_pressure": {"volume_change_%": [-1.5, 0.0, 1.5], "pressure_GPa": [5.29, 0.0, -4.95], "defect": {"change_in_formation_energy_meV": [-59, 0, 54], "mean_distance_from_Ru_to_its_6_nearest_C_Å": [2.207, 2.219, 2.232]}}, "biaxial_strain_on_(0 0 1)": {"strain_%": [-2.0, -1.0, 0.0, 1.0, 2.0], "stress_GPa": [-19.39, -9.12, 0.0, 8.07, 15.18], "volume_change_per_unit_strain": 1.68, "defect": {"change_in_formation_energy_meV": [-157, -70, 0, 58, 105], "mean_distance_from_Ru_to_its_6_nearest_C_Å": [2.193, 2.206, 2.219, 2.233, 2.246]}}, "uniaxial_stress_along_[1 0 0]": {"strain_%": [-1.0, 0.0, 1.0], "stress_GPa": [-7.78, 0.0, 7.0], "volume_change_per_unit_strain": 0.72, "defect": {"change_in_formation_energy_meV": [-29, 0, 24], "mean_distance_from_Ru_to_its_6_nearest_C_Å": [2.214, 2.219, 2.225]}}}, "run_times": ["PBEsol relaxation, in the DFT code (128 atoms): 85 s on 32 vCPUs (AMD EPYC).", "PBEsol relaxation and search for lower states of the perfect supercell, in the DFT code (128 atoms): 142 s on 32 vCPUs (Intel Xeon).", "PBEsol relaxation and search for lower states, in the DFT code (128 atoms): 1,506 s on 32 vCPUs (Intel Xeon).", "PBEsol relaxations and searches for lower states under strain of the perfect supercell, in the DFT code, 3 runs (128 atoms): 517 to 1,836 s each on 32 vCPUs (AMD EPYC, Intel Xeon).", "PBEsol relaxations and searches for lower states under strain, in the DFT code, 3 runs (128 atoms): 2,962 to 6,103 s each on 32 vCPUs (AMD EPYC).", "PBEsol relaxations and searches for lower states under strain, in the DFT code, in which at least one calculation stopped for want of memory, 2 runs (128 atoms): 427 to 499 s each on 32 vCPUs (AMD EPYC).", "r²SCAN relaxation and search for lower states of the perfect supercell, in the DFT code (128 atoms): 193 s on 32 vCPUs (AMD EPYC).", "r²SCAN relaxation and search for lower states, in the DFT code (128 atoms): 1,184 s on 32 vCPUs (AMD EPYC 9755).", "RPBE relaxation and search for lower states of the perfect supercell, in the DFT code (128 atoms): 167 s on 32 vCPUs (Intel Xeon).", "RPBE relaxation and search for lower states, in the DFT code (128 atoms): 619 s on 32 vCPUs (AMD EPYC 9755)."]}